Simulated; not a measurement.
{"formula": "Na2W2O7", "space_group": "Cmce", "property": "the electronic and static permittivities, Born charges and optical vibrations at Γ", "method": {"name": "the dielectric response, starting from the crystal as relaxed in PBE0", "program": "our DFT code", "run_in": "PBE0", "as_run": ["Our DFT code calculated the response to a field and the vibrations at Γ by perturbation theory in PBE0, for the relaxed crystal. The force constants come from a coarser k-mesh than usual, and are corrected by the change that r²SCAN shows between the two."], "by_quantity": ["birefringence: PBE0, of the electrons alone, at long wavelengths; in size", "refractive index: PBE0, of the electrons alone, at long wavelengths"], "in_general": "Perturbation theory gives the electronic permittivity and, except in most magnets, the Born charges. Where it can't take the ground state's functional, another stands in. Harmonic vibrations give the ions' part. Against measurements, r²SCAN's electronic permittivity was typically 5% off (HSE06's 2%), at worst 31% high or 66% low, and the top frequency 3%. Across 120 crystals, r²SCAN's static permittivity was typically 4% off below 20, and 21% above. Our DFT code gives the electrons' response and force constants. A repeat uses VASP. Our own scripts take slopes where runs give only forces or Berry phases, impose symmetry and sum rules, find the modes, and apply Gonze and Lee's formulas."}, "notes": ["Our DFT code calculated the response to a field and the vibrations at Γ by perturbation theory in PBE0, for the relaxed crystal. The force constants come from a coarser k-mesh than usual, and are corrected by the change that r²SCAN shows between the two."], "structure": {"cell": {"a": 7.212, "b": 11.987, "c": 14.897}, "sites": [["Na", "8d", 0.2494, 0, 0], ["Na", "8f", 0, 0.1693, 0.3467], ["W", "8e", 0.25, 0.412, 0.25], ["W", "8f", 0, 0.2468, 0.5861], ["O", "8f", 0, 0.1247, 0.0316], ["O", "8f", 0, 0.1263, 0.7799], ["O", "8f", 0, 0.1413, 0.5037], ["O", "16g", 0.2037, 0.0028, 0.3375], ["O", "16g", 0.2021, 0.2329, 0.6555]], "relaxed_in": "PBE0", "starting_structure": "a measured one from the Crystallography Open Database"}, "values": {"electronic_permittivity": 2.91, "static_permittivity": 8.6, "refractive_index": 1.705, "birefringence": 0.162, "lowest_optical_vibration_at_Γ_in_cm⁻¹": 34, "highest_vibration_at_Γ_without_the_longitudinal_shift_in_cm⁻¹": 1011, "highest_vibration_at_Γ_with_the_longitudinal_shift_in_cm⁻¹": 1011}, "notes_on_the_results": {"notes": ["Electronic permittivity ε∞, with the ions held: 3.20 along a, 2.65 along b and 2.88 along c, with a mean of 2.91. Well below the gap and above the vibrations, the mean gives a refractive index of 1.705, and the birefringence is 0.162.", "Born charges in e, as means over directions, with their range over an element's sites: Na +1.25 to +1.28, W +3.78 to +5.68, O −2.57 to −1.45.", "Static permittivity, with the ions free and the cell held: 11.9 along a, 6.21 along b and 7.85 along c, with a mean of 8.65. Of the 5.74 that the ions add to the mean, 1.02 comes from the vibration at 153 cm⁻¹ (kinetic energy 40% O, 36% Na and 24% W), 0.83 from that at 261 cm⁻¹ (89% O and 10% W) and 0.68 from that at 598 cm⁻¹ (97% O). The lowest vibration that adds 0.1 or more is at 77 cm⁻¹ (68% W and 25% O), and adds 0.16. The polar vibrations' mean frequency, weighted by what each adds and taken over inverse squares, is 174 cm⁻¹.", "Optical vibrations at Γ, without the longitudinal shift, run from 34 to 1011 cm⁻¹, and number 129. The lowest one's kinetic energy is 76% W and 20% O, and the highest one's 97% O. With the field that a long polar wave brings, the highest frequency in any direction is 1011 cm⁻¹."]}, "run_times": {"this_calculation": ["Our DFT code, PBE0 DFPT Γ-point phonons with their ground state (44 atoms, 12 k-points): 86 min on 32 vCPUs (AMD EPYC).", "Our DFT code, r²SCAN DFPT Γ-point phonons with their ground state, 2 runs (44 atoms): 2.4 min (12 k-points) and 4.5 min (16 k-points) on 16 vCPUs.", "Our DFT code, PBE0 single point (44 atoms, 9 k-points): 64 s on 16 vCPUs (Intel Xeon).", "Our DFT code, PBE0 DFPT permittivity and Born charges with their ground state (44 atoms, 9 k-points): 9.8 min on 32 vCPUs (AMD EPYC).", "Together these used 53 vCPU-hours."]}}